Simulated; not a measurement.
{"film": "amorphous Ga–Zn oxide (Ga:Zn = 5:1)", "defect": "one added H", "method": "Plane-wave PAW DFT in VASP 6.6.1, with the potentials In_d, Ga_d_GW, Zn, O and H, at 450 eV, in a periodic amorphous cell of about 72 metal atoms, made self-consistent at the one k-point (¼, ¼, ¼). Each run begins with a rough one in PBEsol, which in a charged cell gives a BRMIX warning, as it starts from neutral atoms. Every run is a single point at a structure that r²SCAN relaxed in our DFT code, in a cell that a learned potential had quenched. A defect's structure is a minimum from a search about one site. It needn't be the lowest there, nor its charge the stable one. The cell has one defect for about 100 O, and a uniform background cancels any charge. Its O are matched to the perfect film's by the least movement, which also names any vacant site, and a distance from the defect is from the nearest of that site and its H. r²SCAN and LAK are meta-GGAs, and HSE06 is a screened hybrid. A quadrupole coupling, as NMR sees it, is C_Q = eQV_zz/h, where V_zz is the largest principal value in size of the electric field gradient at the nucleus, with the atoms at rest and no spin. η is that tensor's asymmetry, from 0 to 1, and near 1 the sign of C_Q means little. Q is 2.85783 for ²H, −25.58 for ¹⁷O, 772 for ¹¹⁵In, 107 for ⁷¹Ga and 122 for ⁶⁷Zn, in mb (Pyykkö, Mol. Phys. 116, 1328, 2018), the last good to 8%. The cores are frozen, so their polarisation is left out. The atoms described are any H, any hydroxyl's O, the nearest metal to any H on metal and, where electrons are trapped, the nearby metal or pair of metals whose spheres gain most s electrons in r²SCAN. Beside an H, those must also match the metals that hold the electrons in our DFT code. If that leaves no O or no metal, the most changed one is added, which is that within 4 Å whose 1s level the defect moves most, up or down. In, Ga and Zn count as bonded to O within 2.65, 2.35 and 2.5 Å, and to H within 2.45, 2.2 and 2.25, and H to O within 1.3.", "film's_making": "The film is modelled by 8 cubic, periodic and stoichiometric cells of 174 atoms, with no surface and no hydrogen of their own. A learned potential cooled each from a melt, at 10 K/ps from 1,900 to 700 K, at no pressure. r²SCAN relaxed the cells to zero pressure, though a cube keeps a shear stress of about 1 GPa, and aged them: it put a vacancy (neutral, and +2) or a proton at each O, or a hydride beside each metal atom, relaxed, undid that and relaxed again, and kept any form that was over 0.04 eV lower with no O–O or metal–metal bond. A wider search can still find lower ones. A sputtered or ALD film isn't made so, and its structure may differ.", "known_errors": "Against PySCF's r²SCAN with all electrons in 11 small molecules, the gradients at In, Ga and Zn were on average 10 to 12% too small with the usual potentials, and 2 to 4% with semicore ones, which free the next s and p shells. With either they were about 4% too small at O, and 3% too large at H. In four cells of amorphous InGaZnO₄, semicore potentials raised In's by 10%, Ga's by 9% and Zn's by 4%. No value here is corrected for that. In five defects' cells with the usual potentials, a cutoff of 600 eV or four k-points moved an element's in r²SCAN by under 1% on average. No larger cell was tried, and no second code has repeated a film.", "lab_check": "Against seven measured couplings of Zn, Ga and O in crystalline oxides and hydroxides, r²SCAN's median miss was 20%, which misses our bar of 15%, LAK's 20% and HSE06's 18%. r²SCAN's were 20 to 26% too small at three Ga, 43% at the one Zn, and up to 17% too large at three O. With semicore potentials, which we tried afterwards, its median miss was 18%. We found none at In or H, or in a film.", "series": "Quadrupole couplings: added H atoms in amorphous Ga–Zn oxide (Ga:Zn = 5:1)", "cell": {"name": "cell 8, site 132", "atoms_with_no_defect": "Ga60 Zn12 O102", "side_Å": 12.8, "film's_density_g/cm³": 5.2}, "charge": "−1", "hydrogen_is": "a hydroxyl", "atoms_within_4_Å_of_the_defect_or_described_below,_by_their_numbers_in_this_cell,_xyz_in_Å": "H 174: 0.00 0.00 0.00; O 119: 0.25 -0.99 -0.02; O 156: -0.30 1.42 0.32; Zn 70: -0.20 -1.53 1.96; Ga 56: 1.97 -1.38 -0.84; Ga 6: 0.35 1.47 2.06; Ga 11: -1.99 1.56 -0.42; O 142: 1.11 -0.17 2.46; Ga 50: -0.71 -2.60 -0.76; Zn 66: 1.49 1.75 -1.78; O 167: -0.56 -1.69 -2.45; O 98: -0.09 1.48 -2.69; O 83: 1.97 -0.34 -2.55; O 160: 2.77 1.75 -0.42; O 132: -2.61 -2.17 -0.53; O 130: -2.95 0.63 -1.67; O 131: 1.23 -3.12 -0.81; O 87: -1.95 -0.93 2.74; Ga 31: 0.20 -0.24 -3.50; O 165: -0.98 -3.22 1.07; O 139: -3.07 1.56 1.09; Ga 21: -2.53 0.78 2.64; O 72: -1.09 1.93 3.15; O 158: 1.75 2.58 2.33; Ga 40: 3.90 -0.38 0.21", "about_this_form": ["Its H is bonded as at charge +1, and metals nearby trap the two further electrons. Except in Ga-rich films with no In, such forms nearly always lie over their site's form at +1 in HSE06, even with the Fermi level at the conduction edge."], "nuclei": [{"nucleus": "²H of atom 174", "is": "a hydroxyl's H", "neighbours_(and_how_many_O_each_metal_has)": "nearest O at 1.019 and 1.48 Å; its O has Ga at 1.94 Å (3 O), Ga at 2.03 Å (6 O), Zn at 2.10 Å (5 O)", "C_Q_MHz": {"r²SCAN": 0.149, "LAK": 0.144, "HSE06": 0.148}, "η": {"r²SCAN": 0.05, "LAK": 0.05, "HSE06": 0.05}}, {"nucleus": "¹⁷O of atom 119", "is": "a hydroxyl's O", "neighbours_(and_how_many_O_each_metal_has)": "Ga at 1.94 Å (3 O), Ga at 2.03 Å (6 O), Zn at 2.10 Å (5 O); H at 1.019 Å", "from_the_defect_Å": 1.02, "in_the_perfect_film": "Ga at 1.82 Å (5 O), Ga at 1.84 Å (5 O), Zn at 2.07 Å (4 O)", "moved_from_there_Å": 1.97, "in_the_perfect_film_in_r²SCAN": {"C_Q_MHz": 4.39, "η": 0.93}, "C_Q_MHz": {"r²SCAN": 4.29, "LAK": 4.31, "HSE06": 4.35}, "η": {"r²SCAN": 0.56, "LAK": 0.67, "HSE06": 0.57}}, {"nucleus": "⁷¹Ga of atom 56", "is": "a metal with a share of the trapped electrons", "neighbours": "O at 1.89, 1.94 and 2.00 Å; nearest metal Ga at 2.41 Å", "from_the_defect_Å": 2.54, "in_the_perfect_film": "O at 1.84, 1.89, 1.95, 2.00 and 2.09 Å; nearest metal Ga at 2.97 Å", "moved_from_there_Å": 0.99, "s_electrons_gained_in_r²SCAN": 0.15, "in_the_perfect_film_in_r²SCAN": {"C_Q_MHz": -15.2, "η": 0.64}, "C_Q_MHz": {"r²SCAN": -29.3, "LAK": -30.5, "HSE06": -30.6}, "η": {"r²SCAN": 0.41, "LAK": 0.41, "HSE06": 0.4}}, {"nucleus": "⁷¹Ga of atom 40", "is": "a metal with a share of the trapped electrons", "neighbours": "O at 1.90, 1.93 and 1.95 Å; nearest metal Ga at 2.41 Å", "from_the_defect_Å": 3.92, "in_the_perfect_film": "O at 1.82, 1.88, 1.88, 1.99 and 2.25 Å; nearest metal Ga at 2.92 Å", "moved_from_there_Å": 0.27, "s_electrons_gained_in_r²SCAN": 0.1, "in_the_perfect_film_in_r²SCAN": {"C_Q_MHz": -24.9, "η": 0.53}, "C_Q_MHz": {"r²SCAN": -28.7, "LAK": -30.2, "HSE06": -30.0}, "η": {"r²SCAN": 0.27, "LAK": 0.26, "HSE06": 0.26}}], "other_atoms_within_4_Å": {"columns": "the atom (and its neighbours), its distance from the defect in Å, C_Q in MHz in the perfect film in r²SCAN, the same here in r²SCAN, LAK and HSE06, and η here in r²SCAN", "rows": ["O 156 (Ga2, was Ga2Zn) 1.48 4.48 -5.26 -4.96 -5.47 0.21", "Zn 70 (5 O, was 4 O) 2.50 -26.3 19.4 19.7 19.3 0.81", "Ga 6 (4 O) 2.55 10.0 -8.2 -8.2 -8.5 0.92", "Ga 11 (4 O) 2.56 -15.5 18.0 17.9 18.5 0.92", "O 142 (Ga2Zn) 2.70 6.20 5.85 5.46 6.02 0.57", "Ga 50 (6 O, was 5 O) 2.80 20.5 11.8 12.1 12.2 0.84", "Zn 66 (4 O) 2.91 17.6 -46.9 -47.2 -49.1 0.48", "O 167 (Ga3) 3.03 2.56 4.80 4.50 4.98 0.52", "O 98 (Ga2Zn) 3.07 5.92 4.99 4.71 5.15 0.56", "O 83 (Ga3Zn, was Ga3) 3.24 5.13 3.69 3.56 3.80 0.42", "O 160 (GaZn2, was Ga2Zn2) 3.31 -2.78 -3.34 -3.20 -3.45 0.39", "O 132 (Ga3) 3.44 4.85 4.49 4.12 4.73 0.69", "O 130 (Ga2Zn) 3.44 5.23 5.43 5.04 5.60 0.56", "O 131 (Ga3) 3.45 5.32 5.46 5.11 5.66 0.54", "O 87 (Ga2Zn) 3.49 -4.89 4.94 -4.63 5.10 0.99", "Ga 31 (5 O) 3.51 23.9 17.5 17.7 17.9 0.12", "O 165 (Ga2Zn2) 3.53 2.17 1.91 1.80 2.03 0.43", "O 139 (Ga2Zn) 3.61 5.67 5.65 5.25 5.80 0.38", "Ga 21 (4 O) 3.74 -17.7 -17.5 -17.6 -18.4 0.67", "O 72 (Ga3) 3.85 5.71 5.72 5.26 5.95 0.54", "O 158 (Ga2Zn) 3.89 5.62 5.43 5.10 5.58 0.38"]}, "run_times": ["r²SCAN ground state, with core levels and field gradients, in VASP, 2 runs (174 to 175 atoms): 609 to 838 s each on 16 vCPUs (Intel Xeon).", "LAK ground state, with core levels and field gradients, in VASP (175 atoms): 1,135 s on 16 vCPUs (AMD EPYC).", "HSE06 ground state, with core levels and field gradients, in VASP (175 atoms): 3,373 s on 16 vCPUs (AMD EPYC)."]}